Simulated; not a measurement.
{"property": "capture of carriers at a defect's level", "host": "Hf₀.₅Zr₀.₅O₂ in hafnia's polar orthorhombic form, with Hf and Zr in alternate (001) planes", "formula": "HfZrO4", "space_group": "Pc", "defect": "La on a site of Zr next to N on a site of O", "symbol": "La_Zr–N_O", "level": "(-1/-2)", "lies_on": "site 3 of O's 4 kinds (2 Hf and 2 Zr at a mean 2.19 Å in the crystal)", "series": ["Capture at the levels of La_Zr–N_O in Hf₀.₅Zr₀.₅O₂ in hafnia's polar orthorhombic form, with Hf and Zr in alternate (001) planes", "Capture at the (-1/-2) level of La_Zr in Hf₀.₅Zr₀.₅O₂ in hafnia's polar orthorhombic form, with Hf and Zr in alternate (001) planes, alone and with a neighbouring defect", "Capture at the (-1/-2) level of N_O in Hf₀.₅Zr₀.₅O₂ in hafnia's polar orthorhombic form, with Hf and Zr in alternate (001) planes, alone and with a neighbouring defect"], "method": "Every value is calculated by DFT, and not measured, in our plane-wave PAW DFT code. Each is under its method's name: the screened hybrid HSE06; DD-r²SCAN, which is r²SCAN with a share of 1/ε∞ = 0.205 of unscreened exact exchange; the middle-range hybrid HISS; or plain r²SCAN, whose gap is too narrow. The cell has 144 sites, on r²SCAN's lattice, with one mean-value k-point and smooth cutoffs centred on 510 eV (HSE06 and HISS) and 540 eV (DD-r²SCAN and r²SCAN). Each charge's start came from a search of many sites, shapes and spins in r²SCAN and HSE06, on an earlier build. HSE06 relaxed those starts. To find two states that a downhill path joins, one charge's structure is then given the other charge and relaxed. Each method relaxed both states at those spins, and followed each along the line through the minima, with closed shells kept unpolarised. Lower electronic states were searched for at both minima's structures, and not at the other points. The points take a looser SCF tolerance than the default, which moved a test's energy by under 0.2 meV. Where the carrier leaves its orbital on the defect, the difference of the two curves is extended as a straight line. Levels have Kumagai and Oba's correction (Phys. Rev. B 89, 195205), and count from that method's own band edges. The ions beyond the cell are added, as a second vibration that a point charge displaces, to the relaxation energies, Huang–Rhys factors, light, barriers and cross-sections. Cross-sections follow Alkauskas, Yan and Van de Walle (Phys. Rev. B 90, 075202), on each method's anharmonic curves. All take HSE06's electron–phonon coupling with the bands within 26 meV of the edge, uncorrected for the cell's charge, and a point charge's Sommerfeld factor at HSE06's harmonic mean mass. That analysis is by our own code. There is no spin–orbit coupling, dispersion term, vibrational entropy or narrowing of the gap by vibrations.", "lab_check": {"result": "This kind missed most of the marks that were set before it was compared with measurements. Only its levels passed. The figures are HSE06's, mostly for Si, Ge and GaN, and no gate oxide or silicon nitride was checked.", "levels": "Passed in HSE06 and DD-r²SCAN, and missed in the other two. 55 of 57 were found, and missed by 0.13 eV on average (10% of the gap), and by up to 0.67. DD-r²SCAN's missed by 0.13, HISS's by 0.18 and r²SCAN's by 0.28. Differences within a host missed by 0.14 eV, which is 90% of their mean size, though those over 0.2 eV had the right sign in 93% of pairs. The only three in oxides (Ga₂O₃ and ZnO) were all about 0.4 eV too shallow (34 to 71% of their depth). HSE06's gaps of GaN and AlN are 8% too narrow, and the other hybrids' 5 to 16% too wide. Oxides' gaps may be further off.", "relaxation_energies": "Missed. 20 were too large by 0.17 eV on average (53% of the measured mean), as an offset and not a factor, and the other hybrids' were larger still. In GaN about 0.07 eV of that comes from how the measured ones are defined. Changes within a host were good to 28%, and those over 0.1 eV had the right sign in 96% of pairs. Ten phonon energies were 37% too low, largely as they leave out the ions beyond the cell.", "light": "Missed. All 16 energies were too low, by 0.45 eV on average (17%; DD-r²SCAN's missed by 12% and HISS's by 11%) and by up to 1.3 in ZnO, though changes over 0.2 eV within a host all had the right sign. Ten widths in GaN were within 11% on average, but their order was unreliable.", "cross_sections": "Missed badly. 30 of 44 got a value. The 16 that release under three times their relaxation energy were off by a median factor of 10, and by up to 10⁵. The other 14 were off by a median factor of about 6,000, and by up to 10¹⁰ or more, nearly all too low, as were all 7 at attractive centres.", "barriers": "Missed. The cross-sections' own had a value for only 11, which missed by 0.02 eV on average, or as much as their size. Of the 16 classical barriers on the curves, 8 were under 0.1 eV, and the rest were 0.12 to 2.3 eV. So a high barrier or a small cross-section here doesn't show that the real capture is slow."}, "known_error": "A random sample, of 69 levels of 25 defects, was repeated in HSE06 in a cell about twice as large, at one k-point. In gaps over 2 eV the levels moved by 0.3% of the gap on average, the relaxation energies by 1.5% of their mean and the barriers by 5% of theirs. In narrower gaps those were 1.3%, 7% and 27%, the last mostly in a few cases. Cross-sections typically moved under twofold, but at worst by over 10⁵ (in Ge). By the later, fuller set of those repeats, about one in nine distances between the minima, and one in seven Huang–Rhys factors, moved by 10% or more. Searching 26 crossings in all coordinates changed their barriers by about 20% of their mean, and lowered 5 by over 0.1 eV. In a small cell, VASP's HSE06 repeated 172 sums of the two relaxation energies to 0.3% of their mean in the wider gaps, and to 0.5% in the narrower. In one more it ended in another electronic state, and was 55% higher. A barrier that rests on an extended curve is rough. Searching 61 defects again, with three times the random moves, found a lower state at 7 of their 183 stable charges (4%).", "definitions": "Q is the mass-weighted distance along the straight line from the higher charge's minimum (x = 0) to the lower's (x = 1). A charge's relaxation energy is its energy at the other's structure above its own minimum. Its phonon energy is from the cell's curvature along Q about that minimum, and its Huang–Rhys factor counts the phonons in its relaxation. A barrier on the curves is the least classical energy at which the two states meet, with the carrier at its band's edge. Tunnelling or a crossing off the line can make a real activation energy far lower, and a repulsive centre's field adds to it. Marcus's is (released − λ)²/4λ, for the mean relaxation energy λ, where the two are within twofold. A capture is inverted if it releases more than the final charge's relaxation energy. Light's energies are vertical ones, between the level and that band's edge. They're given where they lie in the gap and both charges keep the carrier on the defect, and don't show that it glows. A width is at half height, for a Gaussian. It takes one vibration along the line for all those in the cell, and so is narrower than they would give wherever soft and stiff ones both take part. A cross-section is for direct capture by many phonons alone, into one final structure, and is the coefficient over √(3kT/m), with the density-of-states mass. It leaves out capture through excited or hydrogen-like states, other vibrations, Auger capture and light, so a real one can be far larger. The carrier is taken to be in its band, though many oxides trap holes by themselves. A host's atom between the sites, with an empty site beside it, has sometimes just swung aside by about 1 Å, with its bonds whole. A small v is a vacancy.", "notes_with_values_in_HSE06_unless_they_name_another_method": ["In this host HSE06 traps a hole with no defect, about 0.35 eV from its band's edge. So a defect binds one only by as much as its level is deeper than that.", "Some of these results are doubtful; see the notes after them."], "band_gap_eV": {"HSE06": 5.62, "DD-r²SCAN": 6.33, "HISS": 6.49, "r²SCAN": 4.47}, "level_above_valence_band_eV": {"HSE06": 2.19, "DD-r²SCAN": 2.65, "HISS": 2.89, "r²SCAN": 1.49}, "distance_between_the_minima_u½Å": {"HSE06": 2.75, "DD-r²SCAN": 2.78, "HISS": 2.81, "r²SCAN": 2.63}, "longest_move_of_an_atom_Å": {"HSE06": 0.13, "DD-r²SCAN": 0.13, "HISS": 0.14, "r²SCAN": 0.12}, "part_of_each_relaxation_energy_from_ions_beyond_the_cell_eV": 0.29, "states": [{"charge": -1, "net_spin_μB": 1, "structure_in_HSE06": "One La lies on a 7-fold site of Zr, with 7 O at 2.21 to 2.95 Å and 1 N at 2.46 Å. One N lies on a 4-fold site of O, with 1 Zr at 2.15 Å, 2 Hf at 2.21 to 2.24 Å, 1 La at 2.46 Å and 6 O at 2.48 to 2.79 Å. Those two atoms are 2.46 Å apart.", "relaxation_energy_eV": {"HSE06": 1.05, "DD-r²SCAN": 1.1, "HISS": 1.17, "r²SCAN": 0.92}, "phonon_energy_meV": {"HSE06": 29, "DD-r²SCAN": 29, "HISS": 30, "r²SCAN": 28}, "Huang_Rhys_factor": {"HSE06": 30.0, "DD-r²SCAN": 31.0, "HISS": 33.0, "r²SCAN": 26.0}}, {"charge": -2, "net_spin_μB": 0, "structure_in_HSE06": "One La lies on a 7-fold site of Zr, with 7 O at 2.25 to 2.99 Å and 1 N at 2.42 Å. One N lies on a 4-fold site of O, with 1 Zr at 2.04 Å, 2 Hf at 2.09 to 2.16 Å, 1 La at 2.42 Å and 1 O at 2.54 Å. Those two atoms are 2.42 Å apart.", "relaxation_energy_eV": {"HSE06": 1.08, "DD-r²SCAN": 1.11, "HISS": 1.17, "r²SCAN": 0.98}, "phonon_energy_meV": {"HSE06": 31, "DD-r²SCAN": 31, "HISS": 32, "r²SCAN": 30}, "Huang_Rhys_factor": {"HSE06": 29.0, "DD-r²SCAN": 30.0, "HISS": 31.0, "r²SCAN": 27.0}}], "electron_capture": {"reaction": "La_Zr–N_O(-1) + e⁻ → La_Zr–N_O(-2)", "centre": "repulsive", "energy_released_eV": {"HSE06": 3.43, "DD-r²SCAN": 3.68, "HISS": 3.6, "r²SCAN": 2.97}, "Marcus's_barrier_eV": {"HSE06": 1.3, "DD-r²SCAN": 1.49, "HISS": 1.26, "r²SCAN": 1.07}, "emitted_light_eV": {"HSE06": 2.35, "DD-r²SCAN": 2.56, "HISS": 2.43, "r²SCAN": 1.99}, "its_width_at_0_K_eV": {"HSE06": 0.51, "DD-r²SCAN": 0.51, "HISS": 0.52, "r²SCAN": 0.49}, "absorbed_light_that_frees_the_carrier_eV": {"HSE06": 4.48, "DD-r²SCAN": 4.78, "HISS": 4.77, "r²SCAN": 3.89}, "doubts_on_the_cross_section": "In HSE06 the capture releases over three times its relaxation energy, where one vibration gives far too little, and other routes usually take over.", "direct_multiphonon_cross_section_at_300_K_cm²": {"HSE06": "under 1e-24", "DD-r²SCAN": "under 1e-24", "HISS": "under 1e-24", "r²SCAN": "under 1e-24"}, "in_HSE06": {"coupling_eV_per_u½Å": 0.0036, "coupling_taken_at": "La_Zr–N_O(-2)", "Sommerfeld_factor_at_300_K": 0.015}}, "hole_capture": {"reaction": "La_Zr–N_O(-2) + h⁺ → La_Zr–N_O(-1)", "centre": "attractive", "energy_released_eV": {"HSE06": 2.19, "DD-r²SCAN": 2.65, "HISS": 2.89, "r²SCAN": 1.49}, "barrier_rests_on_an_extended_curve_in": "HSE06, DD-r²SCAN and r²SCAN", "Marcus's_barrier_eV": {"HSE06": 0.3, "DD-r²SCAN": 0.54, "HISS": 0.63, "r²SCAN": 0.08}, "emitted_light_eV": {"HSE06": 1.14, "DD-r²SCAN": 1.55, "HISS": 1.72, "r²SCAN": 0.58}, "its_width_at_0_K_eV": {"HSE06": 0.5, "DD-r²SCAN": 0.51, "HISS": 0.53}, "absorbed_light_that_frees_the_carrier_eV": {"HSE06": 3.27, "DD-r²SCAN": 3.77, "HISS": 4.07, "r²SCAN": 2.48}, "doubts_on_the_cross_section": "An attractive centre often captures much faster through its hydrogen-like states.", "direct_multiphonon_cross_section_at_300_K_cm²": {"HSE06": 4e-17, "DD-r²SCAN": 1.8e-19, "HISS": 3.3e-20, "r²SCAN": 1e-14}, "its_range_among_the_hybrids_in_decades": 3.1, "in_HSE06": {"coupling_eV_per_u½Å": 0.016, "coupling_taken_at": "La_Zr–N_O(-1)", "Sommerfeld_factor_at_300_K": 18.0, "coefficient_at_300_K_cm³_per_s": 2.9e-10, "cross_section_cm²": {"150 K": 1.7e-17, "450 K": 1.1e-16}, "its_activation_energy_near_300_K_eV": 0.06}}, "agreement_between_methods": {"the_level_lies": {"in the gap's lower half": "HSE06, DD-r²SCAN, HISS and r²SCAN"}, "the_lower_barrier_on_the_curves_is": {"the hole's": "HSE06, DD-r²SCAN, HISS and r²SCAN"}, "the_electron's_capture_is": {"inverted": "HSE06, DD-r²SCAN, HISS and r²SCAN"}, "the_hole's_capture_is": {"inverted": "HSE06, DD-r²SCAN, HISS and r²SCAN"}, "range_of_λ_among_the_hybrids_as_percent_of_its_mean": 9}, "atoms_in_HSE06": {"orbital_that_takes_the_carrier": "By Löwdin's projections at x = 0.5 and one k-point, which can make like atoms differ, it has 60% on N1 (mostly p) and 8% on La1 (mostly d), and 1% on the half of the atoms that is furthest from the defect.", "bonds_and_near_distances_that_change_most_Å_from_-1_to_-2": ["Hf1–N1 2.214 → 2.086", "Zr1–N1 2.154 → 2.041", "Zr1–O12 2.153 → 2.260", "Hf2–N1 2.244 → 2.158", "Hf1–O11 2.158 → 2.229", "O10–Hf2 2.147 → 2.215"], "columns": "atom | place at x = 0, in Å from the defect's middle | move to x = 1, in Å | moments at x = 0 and 1, in μB | Bader charges likewise", "nearest_atoms": ["La1 | 0.69 -0.78 -0.65 | 0.00 0.02 -0.02 | 0.08 0.00 | 2.17 2.15", "N1 | -0.69 0.78 0.65 | 0.00 -0.05 0.00 | 0.68 0.00 | -1.30 -1.73", "Zr1 | -2.05 1.66 -0.77 | 0.08 -0.04 0.10 | 0.01 0.00 | 2.69 2.66", "O1 | 1.54 -2.60 -1.57 | -0.01 -0.05 0.01 | 0.02 0.00 | -1.35 -1.36", "Hf1 | -1.75 -0.72 1.88 | 0.05 0.08 -0.04 | 0.03 0.00 | 2.73 2.69", "Hf2 | 0.97 1.70 1.85 | -0.09 -0.05 -0.04 | 0.02 0.00 | 2.74 2.72", "O2 | 2.14 0.43 0.66 | 0.01 -0.01 0.00 | 0.00 0.00 | -1.38 -1.38", "O3 | -0.05 -1.77 1.38 | 0.00 -0.03 -0.01 | 0.00 0.00 | -1.37 -1.37", "O4 | -1.29 -1.79 -1.55 | 0.01 -0.02 -0.03 | 0.00 0.00 | -1.35 -1.35", "O6 | 2.30 0.43 -2.06 | 0.01 0.02 -0.01 | 0.00 0.00 | -1.38 -1.38", "O7 | -0.47 0.70 3.12 | 0.02 -0.02 0.06 | 0.04 0.00 | -1.37 -1.38", "O9 | -2.58 2.66 1.11 | -0.07 0.07 0.00 | 0.04 0.00 | -1.37 -1.38", "O10 | 2.66 2.77 1.07 | -0.03 0.00 -0.02 | 0.00 0.00 | -1.38 -1.38", "O11 | -1.24 -1.64 3.77 | 0.01 -0.01 0.01 | 0.00 0.00 | -1.36 -1.36", "O12 | -3.82 2.66 -1.46 | 0.01 0.00 0.00 | 0.00 0.00 | -1.37 -1.37"]}, "curves_in_HSE06": {"columns": "x | Q in u½Å | the cell's energy in eV above its own minimum, of La_Zr–N_O(-1) | of La_Zr–N_O(-2). Brackets mark a point that the curve leaves out, as one charge's electrons are changing their state there or before it, and a dash one that wasn't obtained.", "points": ["-1.89 | -5.18 | 2.597 | 5.935", "-1.38 | -3.78 | 1.397 | 4.140", "-0.90 | -2.46 | 0.596 | 2.704", "-0.43 | -1.18 | 0.138 | 1.577", "0.00 | 0.00 | 0.000 | 0.793", "0.25 | 0.69 | 0.048 | 0.453", "0.50 | 1.37 | 0.191 | 0.204", "0.75 | 2.06 | 0.431 | 0.052", "1.00 | 2.75 | 0.768 | 0.000", "1.41 | 3.88 | 1.522 | 0.148", "1.83 | 5.02 | (2.451) | 0.612", "2.24 | 6.14 | – | 1.413", "2.65 | 7.29 | – | 2.616"]}, "host_crystal": {"primitive_cell_Å": ["0.0000 5.0511 0.0000", "-0.0077 0.0000 5.0781", "5.2654 0.0000 -0.0080"], "supercell_matrix": [[-2, 1, -1], [1, -2, -1], [-1, -2, 1]], "nearest_image_Å": 12.5, "means_over_directions_in_r²SCAN": {"optical_permittivity": 4.88, "static_permittivity": 23.6, "mean_longitudinal_optical_phonon_meV": 83}, "masses_of_one_band_and_valley_in_HSE06": {"electron": {"density_of_states": 1.8, "harmonic_mean": 1.8}, "hole": {"density_of_states": 2.5, "harmonic_mean": 1.7}}}, "notes_on_the_results": {"notes_with_values_in_HSE06_unless_they_name_another_method": ["La_Zr–N_O(-1) is never the lowest charge (a negative U), by at least 0.15 eV: 0 and -2 are equal at 2.31 eV from the valence band's edge, though their lowest states and its own aren't all on one kind of site.", "This La_Zr–N_O(-2) lies 0.04 eV above the lowest that was found at that charge, which lies on site 4 of O's 4 kinds (2 Hf and 2 Zr at a mean 2.19 Å in the crystal). The level between the two charges' lowest states, which needs a change of site, is at 2.16 eV from the valence band's edge.", "In the search for starts this pair at -1 and -2 lay above its separated parts at every Fermi level, so there it isn't bound, and would last only while they can't move."]}, "run_times": ["HSE06 relaxation and search for lower electronic states in our DFT code, 3 runs (144 atoms): 30 to 34 s each on one H100.", "HSE06 in our DFT code: both charges' relaxations, the points of both curves, and the searches for lower electronic states (144 atoms): 217 s on one H100.", "HSE06 relaxation of the perfect supercell, and band edges in the primitive cell, in our DFT code (144 atoms): 24 s on one H200.", "HSE06 electron–phonon couplings with the band edges in our DFT code (144 atoms): 166 s on one H100.", "DD-r²SCAN in our DFT code: both charges' relaxations, the points of both curves, and the searches for lower electronic states (144 atoms): 281 s on one H100.", "DD-r²SCAN relaxation of the perfect supercell, and band edges in the primitive cell, in our DFT code (144 atoms): 24 s on one H200.", "HISS in our DFT code: both charges' relaxations, the points of both curves, and the searches for lower electronic states (144 atoms): 329 s on one H100.", "HISS relaxation of the perfect supercell, and band edges in the primitive cell, in our DFT code (144 atoms): 34 s on one H200.", "r²SCAN in our DFT code: both charges' relaxations, the points of both curves, and the searches for lower electronic states (144 atoms): 1,014 s on 32 vCPUs (AMD EPYC 9755).", "r²SCAN relaxation of the perfect supercell, and band edges in the primitive cell, in our DFT code (144 atoms): 17 s on 32 vCPUs (AMD EPYC)."]}